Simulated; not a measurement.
{"formula": "Sr2CdTeO6", "space_group": "P2_1/c", "property": "relaxed structure and formation energy", "method": {"name": "r²SCAN", "program": "dft", "known_error": "On oxides and halides in our tests, it missed measured formation enthalpies by 0.07 eV per atom and volumes by 1% on average. Its competing phases and elements may have used any of our builds. Put on one zero, their energies agreed within 0.13 meV per atom in nine of ten, but about one magnetic run in fifty ended in another state."}, "notes": ["A learned potential took the relaxation's first steps, and DFT finished it. No distortion of lower symmetry was looked for, except any that an order of spins or orbitals brings, so the crystal may be unstable against one.", "The values with spin–orbit coupling rest on a further run, with no atom moved. All the others leave it out.", "The hull is built from a list of measured and predicted phases of these elements, in the same method. Most of those were relaxed by a learned potential and then loosely by DFT, which in a few left the potential's cell as it was.", "A label such as O1 counts that element's sites, in the structure's order.", "Our list of phases has no other structure of this formula, so none was compared.", "The gap in r²SCAN is typically 20 to 30% too narrow, by our tests."], "values": {"formation_energy_eV_per_atom": -2.175, "energy_above_hull_meV_per_atom": 0, "cohesive_energy_eV_per_atom": 4.57, "band_gap_eV": 2.56, "gap_is_direct": false, "least_direct_gap_eV": 2.66, "density_g_per_cm3": 6.16, "volume_Å3_per_atom": 13.77, "magnetic_order": "none", "formation_energy_with_spin_orbit_eV_per_atom": -2.167, "band_gap_with_spin_orbit_eV": 2.55, "least_direct_gap_with_spin_orbit_eV": 2.66, "dimensions_of_bonding": 3, "is_polar": false, "nearest_neighbours_Å": {"Te–O": 1.93, "Cd–O": 2.27, "Sr–O": 2.51}, "neighbours": {"Sr": "8 O at 2.51 to 2.89 Å [2 more O at 3.32 to 3.35 Å]", "Cd": "6 O (4 at 2.27 and 2 at 2.29 Å) [CdO₆ octahedron]", "Te": "6 O (4 at 1.93 and 2 at 1.94 Å) [TeO₆ octahedron]", "O1": "1 Te at 1.93 Å, 1 Cd at 2.27 Å and 3 Sr (1 at 2.53, 1 at 2.78 and 1 at 2.87 Å)", "O2": "1 Te at 1.94 Å, 1 Cd at 2.29 Å and 3 Sr (1 at 2.52, 1 at 2.77 and 1 at 2.89 Å)", "O3": "1 Te at 1.93 Å, 1 Cd at 2.27 Å and 2 Sr at 2.51 and 2.60 Å"}, "shortest_distances_of_other_pairs_Å": {"Sr–Cd": 3.38}, "lowest_mixture_of_other_formulas": [{"formula": "Sr3TeO6", "space_group": "P-1", "share_of_atoms": 0.667, "formation_energy_eV_per_atom": -2.558, "structure_is_from": "the Materials Project"}, {"formula": "Cd3TeO6", "space_group": "R-3", "share_of_atoms": 0.333, "formation_energy_eV_per_atom": -1.315, "structure_is_from": "OQMD"}], "energy_above_that_mixture_meV_per_atom": -31}, "measured": ["Measured: band gap 3.8 eV (powder, diffuse reflectance)."], "structure": {"cell": {"a": 5.77, "b": 5.847, "c": 10.006, "beta": 125.3}, "sites": [["Sr", "4e", 0.2409, 0.0397, 0.7494], ["Cd", "2a", 0, 0, 0], ["Te", "2d", 0.5, 0, 0.5], ["O", "4e", 0.1927, 0.1903, 0.4613], ["O", "4e", 0.2685, 0.7318, 0.4544], ["O", "4e", 0.351, 0.0253, 0.2711]], "relaxed_in": "r²SCAN", "before_relaxation": {"source": "a calculated one from the Open Quantum Materials Database", "space_group": "P2_1/c", "cell": {"a": 5.773, "b": 5.846, "c": 9.991, "beta": 125.16}, "sites": [["Sr", "4e", 0.2385, 0.0444, 0.749], ["Cd", "2a", 0, 0, 0], ["Te", "2d", 0.5, 0, 0.5], ["O", "4e", 0.1857, 0.1872, 0.4587], ["O", "4e", 0.2697, 0.7268, 0.4516], ["O", "4e", 0.3569, 0.0276, 0.2706]]}}, "notes_on_the_results": {"notes": ["Through its 8 O, Sr shares faces with 1 Cd and 1 Te, edges with 4 Sr, 2 Cd and 2 Te, and corners with 6 Sr, 1 Cd and 1 Te. Through its 6 O, Cd shares faces with 2 Sr, edges with 4 Sr, and corners with 2 Sr and 6 Te. Through its 6 O, Te shares faces with 2 Sr, edges with 4 Sr, and corners with 2 Sr and 6 Cd.", "The formation energy is relative to fcc Sr (ferromagnetic in r²SCAN, unlike the real metal; the moments lower that metal by about 8 meV per Sr atom), hcp Cd, trigonal Te and O₂ molecules.", "The relaxed crystal is itself among the listed phases, one from OQMD.", "No moments survive from a start with parallel spins.", "The band gap is indirect, from the zone-boundary point k = (0.5, 0.5, −0.5) to Γ. The least direct gap lies at Γ. Here k is in the reciprocal axes of the conventional cell."]}, "run_times": {"relaxation_and_ground_state": ["r²SCAN single point, 2 runs (20 atoms): 12 s (24 k-points) and 21 s (36 k-points, spin-polarised) on 4 vCPUs (AMD EPYC).", "r²SCAN single point (20 atoms, 150 k-points): 10 s on 16 vCPUs (AMD EPYC).", "r²SCAN relaxation (20 atoms, 36 k-points, 5 steps): 9 s on 16 vCPUs (AMD EPYC).", "r²SCAN single point with band energies (20 atoms, 36 k-points, bands at 96 k-points): 19 s on 16 vCPUs (AMD EPYC).", "r²SCAN single point with band energies (20 atoms, 36 k-points, bands at 20 k-points): 16 s on 4 vCPUs (AMD EPYC).", "r²SCAN+SOC single point with band energies (20 atoms, 24 k-points, bands at 14 k-points): 15 s on 16 vCPUs (AMD EPYC).", "Together these used 17 vCPU-minutes."]}}